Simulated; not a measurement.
{"material": "amorphous SiO₂/largely crystalline HfO₂ with an oxide layer of 50% Tm and 50% Y", "family": "dipole layers between amorphous silica and largely crystalline hafnia", "design": {"dopant": "Y", "codopant": "Tm", "share": 50}, "added_cations_1e14_per_cm2": {"Tm": 3.63, "Y": 3.63}, "method": "Learned potentials made this structure. NEP89 quenched the two films, and PET-MAD relaxed them, and then, with every mass set to 25 u, melted the middle of the stack at 5000 K, held it at 3200 K for 4.5 ps, cooled it to 1400 K in 9 ps and then to 100 K, and relaxed it. r²SCAN in our DFT code at 500 eV (PAW, Γ point, dipole correction) then relaxed it for up to 12 steps, towards 0.12 eV/Å. Atoms tagged 0 stayed where the potentials put them, and those tagged 2 moved as one body. The undoped stacks' and crystalline oxides' values were calculated beforehand in our DFT code, with the same PAW files. A threshold shift is the vacuum step of a blank, which is the same stack with a layer of HfO₂, less this stack's. The learned potential is poor for open 4f shells, so it melted Lu in place of Tm, and only the DFT relaxation tells the two apart. There Tm is trivalent, with its 4f electrons held in the core, so their levels are left out of the gap.", "check_against_measurements": "This method missed its check: for six elements, differences between mean shifts were 0.32 V off, where 0.25 was allowed and predicting no change gives 0.44. That supports a large change's direction, and not its size. The other quantities are unchecked. No measured shift was compared for Tm. Measured with Y alone, in other stacks: −0.14 V for 0.1 nm of its oxide, and −0.22 V for 0.7 nm (Zheng et al., IEEE Transactions on Electron Devices, 2022).", "limits": "There is no silicon channel, gate metal or fixed charge, and the layer was put at the interface by hand. The potentials have no explicit long-range electrostatics. PET-MAD's energies favour large dipoles more than r²SCAN's do, so it probably exaggerates differences between layers. The slab's free faces can set its gap. The melt's height is fixed by an assumed volume for each oxide, which the added thickness mostly repeats.", "note": "This is one small glass. Its step scatters from glass to glass by 0.6 to 1.2 V, depending on the layer, so only the mean of many is a prediction. A state's shares are as our DFT code divides it among the atoms, and another division would give other shares.", "caution": "Some of these results are doubtful; see the notes after them.", "zero_of_the_shifts": "The blank only adds HfO₂ to HfO₂, which should shift nothing, yet its vacuum step lies 0.26 ± 0.05 V from that of the stack with no layer, for an unknown cause. So the zero of these shifts is unsure by about that much, and those from the blank were mostly more negative than the measured ones.", "threshold_shift_of_all_cells_V": {"mean": -0.305, "standard_error": 0.077, "cells": 127, "mean_from_the_stack_with_no_layer": -0.043}, "r2SCAN": {"vacuum_step_hafnia_less_silica_eV": -2.13, "slab_gap_eV": 3.236, "highest_filled_state_shares": {"Si": 0.03, "O": 0.95, "Hf": 0.0, "Y": 0.01, "Tm": 0.02}, "lowest_empty_state_shares": {"Si": 0.0, "O": 0.39, "Hf": 0.61, "Y": 0.0, "Tm": 0.0}, "threshold_shift_V": 0.602, "largest_force_left_eV_per_angstrom": 0.102, "dopants": {"Tm": {"effective_coordination_number": 4.86, "oxygen_bond_angstrom": 2.187, "share_of_its_oxygens_on_Si": 0.47, "share_of_its_oxygens_on_Hf": 0.47}, "Y": {"effective_coordination_number": 5.48, "oxygen_bond_angstrom": 2.263, "share_of_its_oxygens_on_Si": 0.56, "share_of_its_oxygens_on_Hf": 0.44}}, "Si_O_Si_bridges": 40, "oxygens_on_one_Si": 16, "O_O_bonds": 0}, "structure_from_the_learned_potentials": {"cell_angstrom": [10.5, 10.5, 29.0], "elements": "Si O O O O O O O O O Si O Si O O Si Si Si O O O O Si O O O O O Si O O Si O O O Si Si O O O O O O O O Si O Si O O Si Si Si O Si Si Si Si O O Si O O Si O O O Si O O Si O O O Hf Hf Hf O O Hf Hf O O O O Hf O O O Hf O O Hf O O O Hf O O Hf Hf Hf O Hf O O O O Hf O Hf O O O Hf Hf O O O O Hf O Hf O Hf O O O O Hf O O O O O O O Hf O O O O Hf Hf O O O O Y O O Tm O Tm Y Tm Tm Y Y O O O O O", "tags": "10111111100010110000100100100100111111000100100010111111100011001100011121121111111122221112121212122121122122222111212221212212122211211121122211111111111111111111", "positions_angstrom": [[7.693, 5.744, 13.933], [1.604, 3.578, 8.57], [9.19, 1.453, 9.633], [2.911, 3.514, 10.846], [7.702, 5.925, 12.315], [8.019, 9.696, 9.756], [6.981, 0.489, 11.996], [8.038, 4.181, 14.244], [5.49, 9.464, 10.476], [5.848, 6.997, 8.933], [1.526, 3.075, 7.037], [8.261, 9.441, 5.306], [9.361, 2.337, 11.002], [1.726, 1.472, 6.972], [9.936, 7.218, 11.816], [0.848, 6.931, 10.997], [8.939, 3.014, 5.952], [4.393, 4.19, 6.979], [9.164, 0.213, 7.429], [5.529, 4.785, 5.92], [4.967, 2.689, 12.503], [5.599, 0.946, 6.134], [9.341, 0.075, 5.811], [3.062, 8.308, 14.692], [7.541, 5.536, 7.49], [2.897, 3.779, 6.373], [0.969, 3.981, 13.921], [0.413, 10.182, 5.549], [8.28, 0.438, 8.749], [2.018, 7.383, 12.028], [4.138, 5.215, 8.212], [7.196, 8.347, 5.938], [0.34, 3.01, 10.827], [7.573, 8.404, 11.845], [4.182, 1.288, 10.359], [2.642, 0.406, 16.711], [2.108, 8.635, 9.02], [9.009, 6.537, 14.6], [1.435, 9.415, 7.789], [3.192, 10.084, 5.901], [8.231, 4.339, 5.248], [9.554, 1.601, 12.481], [5.116, 2.912, 7.675], [6.744, 0.899, 8.464], [8.291, 6.745, 9.776], [7.1, 5.345, 5.93], [7.702, 2.66, 6.976], [7.386, 6.855, 8.434], [3.222, 7.55, 8.558], [7.171, 6.848, 5.25], [1.493, 3.882, 10.155], [4.319, 6.506, 9.149], [3.692, 2.279, 11.567], [8.09, 3.271, 11.185], [4.314, 10.292, 9.758], [8.328, 7.061, 11.365], [7.001, 9.728, 11.056], [1.708, 10.411, 6.533], [7.702, 8.119, 7.467], [9.097, 1.572, 5.16], [2.325, 4.757, 14.451], [3.184, 5.507, 13.287], [4.488, 10.1, 8.13], [6.295, 1.896, 7.272], [0.847, 7.923, 9.732], [2.689, 1.642, 12.711], [5.653, 8.899, 5.956], [4.717, 10.113, 6.521], [10.487, 3.394, 6.463], [1.093, 5.434, 10.464], [3.524, 6.709, 12.21], [3.992, 6.221, 10.714], [4.738, 5.921, 23.84], [1.464, 5.874, 20.208], [7.775, 4.174, 19.654], [6.177, 9.424, 22.313], [10.359, 2.439, 17.935], [4.258, 7.289, 19.133], [4.296, 6.816, 16.515], [7.832, 0.616, 19.599], [2.596, 7.918, 19.812], [9.367, 7.516, 18.191], [6.497, 2.464, 20.142], [6.608, 4.302, 18.011], [2.296, 5.923, 23.788], [0.926, 2.423, 22.308], [9.989, 9.423, 23.84], [5.062, 0.674, 22.022], [2.854, 9.627, 10.056], [2.303, 7.604, 16.271], [8.974, 9.406, 19.776], [10.311, 7.673, 22.025], [5.036, 7.779, 14.79], [5.063, 7.672, 22.026], [6.338, 1.71, 14.87], [10.312, 4.174, 22.024], [5.387, 5.985, 18.113], [2.296, 2.424, 23.781], [6.485, 9.393, 20.129], [8.842, 4.172, 23.417], [6.18, 2.423, 22.318], [0.001, 5.848, 18.683], [9.989, 5.923, 23.839], [7.824, 7.667, 19.696], [3.69, 9.699, 19.778], [5.062, 4.172, 22.025], [2.338, 0.671, 21.826], [9.061, 5.799, 20.044], [0.928, 5.924, 22.314], [2.296, 9.427, 23.786], [3.59, 4.171, 23.414], [7.547, 2.426, 23.796], [7.59, 4.169, 21.833], [5.802, 9.298, 15.841], [2.497, 3.978, 19.734], [10.379, 9.259, 18.196], [7.59, 0.678, 21.833], [1.108, 2.356, 20.166], [7.589, 7.673, 21.832], [4.737, 9.422, 23.837], [3.59, 0.671, 23.411], [9.306, 0.463, 17.832], [6.176, 5.922, 22.315], [0.48, 8.675, 16.201], [3.591, 7.671, 23.415], [7.547, 9.426, 23.786], [6.465, 5.905, 20.108], [2.34, 4.175, 21.827], [1.097, 9.47, 19.992], [8.842, 7.672, 23.416], [9.99, 2.422, 23.837], [10.311, 0.672, 22.022], [9.36, 4.46, 17.693], [4.022, 4.557, 18.616], [4.738, 2.42, 23.84], [3.656, 2.244, 19.716], [3.988, 1.284, 16.944], [2.413, 0.717, 19.794], [7.547, 5.924, 23.788], [2.167, 0.707, 15.22], [1.42, 7.418, 18.244], [2.34, 7.673, 21.831], [0.927, 9.423, 22.312], [8.843, 0.672, 23.416], [3.296, 3.727, 15.198], [6.551, 0.613, 18.036], [8.842, 9.914, 14.693], [1.206, 4.083, 18.229], [4.172, 1.907, 14.523], [6.655, 7.631, 18.066], [10.233, 2.46, 15.972], [7.364, 0.233, 15.865], [1.48, 0.84, 17.874], [7.132, 2.388, 12.836], [5.237, 2.567, 18.254], [9.989, 8.377, 14.335], [5.216, 9.275, 18.183], [0.733, 1.81, 13.817], [9.859, 4.558, 15.419], [8.916, 2.453, 19.401], [4.692, 7.614, 12.81], [1.539, 5.838, 15.496], [6.395, 6.314, 14.669], [3.036, 9.397, 17.213]]}, "structure_after_r2SCAN": {"cell_angstrom": [10.5, 10.5, 29.0], "elements": "Si O O O O O O O O O Si O Si O O Si Si Si O O O O Si O O O O O Si O O Si O O O Si Si O O O O O O O O Si O Si O O Si Si Si O Si Si Si Si O O Si O O Si O O O Si O O Si O O O Hf Hf Hf O O Hf Hf O O O O Hf O O O Hf O O Hf O O O Hf O O Hf Hf Hf O Hf O O O O Hf O Hf O O O Hf Hf O O O O Hf O Hf O Hf O O O O Hf O O O O O O O Hf O O O O Hf Hf O O O O Y O O Tm O Tm Y Tm Tm Y Y O O O O O", "tags": "10111111100010110000100100100100111111000100100010111111100011001100011121121111111122221112121212122121122122222111212221212212122211211121122211111111111111111111", "positions_angstrom": [[7.887, 5.536, 13.822], [1.604, 3.578, 8.57], [9.244, 1.438, 9.571], [3.017, 3.503, 10.792], [7.798, 5.8, 12.226], [8.031, 9.708, 9.781], [6.943, 0.344, 12.085], [8.189, 3.959, 14.077], [5.488, 9.414, 10.468], [5.848, 6.997, 8.933], [1.526, 3.075, 7.037], [8.261, 9.441, 5.306], [9.472, 2.266, 10.945], [1.726, 1.472, 6.972], [9.963, 7.188, 11.736], [0.883, 6.821, 10.958], [8.939, 3.014, 5.952], [4.393, 4.19, 6.979], [9.164, 0.213, 7.429], [5.529, 4.785, 5.92], [5.103, 2.635, 12.364], [5.599, 0.946, 6.134], [9.341, 0.075, 5.811], [3.25, 8.023, 14.409], [7.541, 5.536, 7.49], [2.897, 3.779, 6.373], [1.144, 3.658, 13.646], [0.413, 10.182, 5.549], [8.28, 0.438, 8.749], [1.985, 7.24, 12.091], [4.138, 5.215, 8.212], [7.196, 8.347, 5.938], [0.526, 2.775, 10.85], [7.54, 8.287, 11.79], [4.274, 1.289, 10.202], [2.817, -0.029, 16.337], [2.156, 8.616, 8.972], [9.249, 6.25, 14.432], [1.435, 9.415, 7.789], [3.192, 10.084, 5.901], [8.231, 4.339, 5.248], [9.543, 1.449, 12.379], [5.116, 2.912, 7.675], [6.744, 0.899, 8.464], [8.341, 6.712, 9.725], [7.1, 5.345, 5.93], [7.702, 2.66, 6.976], [7.386, 6.855, 8.434], [3.291, 7.612, 8.404], [7.171, 6.848, 5.25], [1.558, 3.791, 10.162], [4.31, 6.538, 9.063], [3.825, 2.246, 11.433], [8.264, 3.273, 11.13], [4.337, 10.254, 9.732], [8.349, 6.99, 11.308], [6.994, 9.65, 11.056], [1.708, 10.411, 6.533], [7.702, 8.119, 7.467], [9.097, 1.572, 5.16], [2.48, 4.423, 14.216], [3.304, 5.301, 13.12], [4.488, 10.1, 8.13], [6.295, 1.896, 7.272], [0.968, 7.789, 9.69], [2.87, 1.465, 12.508], [5.653, 8.899, 5.956], [4.717, 10.113, 6.521], [10.487, 3.394, 6.463], [1.017, 5.287, 10.526], [3.535, 6.579, 12.119], [3.808, 6.214, 10.562], [5.029, 5.471, 23.393], [1.748, 5.414, 19.78], [8.07, 3.748, 19.188], [6.468, 8.974, 21.866], [10.617, 2.005, 17.59], [4.56, 6.839, 18.768], [4.496, 6.526, 16.199], [8.09, 0.188, 19.181], [2.905, 7.508, 19.397], [9.648, 7.088, 17.8], [6.777, 2.043, 19.688], [6.888, 3.884, 17.553], [2.587, 5.473, 23.342], [1.218, 1.973, 21.861], [10.28, 8.973, 23.393], [5.353, 0.224, 21.575], [2.877, 9.582, 10.06], [2.52, 7.219, 15.956], [9.246, 8.978, 19.388], [10.602, 7.223, 21.578], [5.241, 7.517, 14.511], [5.354, 7.222, 21.58], [6.515, 1.546, 14.783], [10.603, 3.724, 21.577], [5.672, 5.563, 17.676], [2.587, 1.974, 23.334], [6.765, 8.942, 19.699], [9.134, 3.722, 22.97], [6.471, 1.973, 21.871], [0.276, 5.434, 18.312], [10.28, 5.472, 23.393], [8.102, 7.234, 19.259], [3.998, 9.261, 19.434], [5.353, 3.722, 21.579], [2.629, 0.221, 21.379], [9.344, 5.385, 19.669], [1.219, 5.474, 21.867], [2.588, 8.977, 23.34], [3.881, 3.721, 22.967], [7.838, 1.976, 23.349], [7.881, 3.718, 21.386], [6.025, 9.043, 15.49], [2.785, 3.542, 19.272], [10.64, 8.869, 17.83], [7.881, 0.228, 21.386], [1.402, 1.908, 19.72], [7.88, 7.223, 21.385], [5.028, 8.972, 23.39], [3.881, 0.221, 22.965], [9.495, 0.04, 17.43], [6.468, 5.472, 21.869], [0.75, 8.345, 15.898], [3.882, 7.221, 22.968], [7.838, 8.976, 23.34], [6.748, 5.458, 19.653], [2.631, 3.724, 21.381], [1.389, 9.058, 19.591], [9.133, 7.222, 22.969], [10.282, 1.972, 23.39], [10.602, 0.222, 21.575], [9.572, 4.008, 17.419], [4.304, 4.134, 18.163], [5.029, 1.97, 23.393], [3.952, 1.821, 19.269], [4.137, 0.88, 16.588], [2.733, 0.283, 19.352], [7.838, 5.474, 23.342], [2.341, 0.292, 14.855], [1.674, 7.007, 17.889], [2.631, 7.222, 21.384], [1.218, 8.973, 21.865], [9.134, 0.222, 22.97], [3.457, 3.394, 14.943], [6.785, 0.187, 17.645], [9.185, 9.612, 14.342], [1.468, 3.646, 17.793], [4.346, 1.571, 14.284], [6.934, 7.206, 17.631], [10.424, 2.078, 15.626], [7.656, -0.061, 15.506], [1.654, 0.397, 17.488], [7.25, 2.327, 12.738], [5.53, 2.143, 17.768], [10.316, 8.046, 13.994], [5.486, 8.843, 17.787], [0.874, 1.466, 13.525], [10.067, 4.203, 15.15], [9.205, 1.998, 19.056], [4.847, 7.375, 12.567], [1.675, 5.471, 15.272], [6.592, 6.038, 14.605], [3.256, 9.006, 16.93]]}, "notes_on_the_results": {"known_limit": "Where our DFT code holds a lanthanide's 4f shell in the core, it uses pslibrary's PAW files with an added f projector. That projector was set by agreement with VASP, so a repeat in VASP isn't wholly independent. "}, "run_times": ["melt and quench of 2 cells with the learned potential PET-MAD, 64 runs (164 atoms): 2,358 to 5,002 s each on 4 vCPUs (AMD EPYC, Intel Xeon).", "r²SCAN relaxation in our DFT code, 128 runs (164 atoms): 153 to 1,364 s each on 16 vCPUs (AMD EPYC, Intel Xeon).", "HSE06 single point in our DFT code, 4 runs (164 atoms): 832 to 1,126 s each on 16 vCPUs (AMD EPYC, Intel Xeon)."]}